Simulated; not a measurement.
{"property": "formation energy and charge levels of a defect in a 2D semiconductor or insulator", "host": "monolayer WS₂ (2H) under 2% biaxial compression", "formula": "WS2", "defect": "P on a site of S", "symbol": "P_S", "series": ["Atoms on a site of S, in monolayer WS₂ under 2% biaxial compression, with what is put in changing", "P_S in monolayer WS₂, with the biaxial strain changing"], "method": "Plane-wave PAW DFT in our DFT code, on a free-standing monolayer that repeats only in its plane, with no symmetry and no vibrations. r²SCAN+rVV10 made 52 rough relaxations in a cell of 48 sites at one k-point, from different sites, remade bonds, random moves and net spins, and from the lowest neutral shapes among 120 relaxations in the learned potential PET-MAD and in another. r²SCAN+rVV10 relaxed the lowest few at each charge in the main cell of 108 sites at Γ, and HSE06, which has no dispersion here, relaxed the lowest few of those, and each charge's shape at the next. r²SCAN+rVV10 also tried HSE06's lowest. rev-vdW-DF2 relaxed only r²SCAN+rVV10's lowest, or failing that HSE06's. Each of these three functionals has its own lattice, which is strained and held. Forces were brought under 0.025 eV/Å. The charges from −2 to +2 were tried. The screened hybrid is a single point on HSE06's structure. It is r²SCAN with a share of exact exchange that follows the sheet's calculated screening, from 7% at short range to 100% at long range. Spin–orbit coupling is only in the values that name it, which are single points with any moment along the normal. Each listed charge's lowest state in the main cell was tested by our DFT code's search for lower electronic states. A charged cell is corrected to a lone defect by our own form of the dielectric-slab correction (after Komsa and others, Phys. Rev. X 4, 031044), with r²SCAN+rVV10's static polarisabilities and the far atoms' potentials.", "lab_check_and_known_error": "This kind missed its lab check for levels, sites and ionisation energies, and passed it for the type of doping. The levels were measured by tunnelling in Mo and W dichalcogenides on substrates, while these sheets are free, and are themselves uncertain by 0.1 to 0.35 eV. With spin–orbit shifts added, HSE06's one-electron levels missed 21 measured depths by 0.30 eV on average (14% of the gap, against a mark of 10%), mostly by being shallower, and ordered 87% of clearly different pairs rightly. Its charge transition levels missed 12 by 0.29 eV (15%), the screened hybrid's by 0.27 (14%), and both ordered only 55% rightly. HSE06 had the measured type of doping in 24 of 26 cases, and the site, shape or spin in 10 of 14, some of them measured on thicker crystals, and two hosts' ionisation energies missed by 3% on average. Before doubtful measurements were set aside those were 25 of 29, 10 of 15 and, for three hosts, 6%. No formation energy was checked against a measurement. In r²SCAN+rVV10, and mostly in Mo and W dichalcogenides, a cell about twice as large moved formation energies and levels by 0.02 eV on average (under 1% of the mean energy or gap), though a shallow carrier's can move by 0.2. In that functional VASP repeated 49 formation energies to 0.02 eV on average (0.7% of their mean size), and 99 levels to under 0.01 eV (0.3% of the gap). In 59 cases from across this kind, a search with three times the starts found an HSE06 state that was over 0.1 eV lower (4% of a typical gap) at 10 of 195 charges, by up to 0.85 eV, though at none in a Mo or W dichalcogenide.", "definitions": "A defect counts as named while its guests stay near their sites and no other atom leaves its own by most of a bond. Other defects of the same atoms, such as swaps, weren't searched in full. Charge transition levels are thermodynamic, between the lowest shapes and spins found at each charge, and include the weakly screened energy of charging a sheet in vacuum. Of the band gaps, only the screened hybrid's and G₀W₀'s have that energy too, so a level just beyond another method's edge (a negative depth) can be inside a free sheet's gap. The screened hybrid's depths can be a few tenths of an eV too large, as its gap is mostly wider than G₀W₀'s and lacks spin–orbit coupling. A substrate or a dielectric would narrow the gap, and make donors and acceptors shallower. A carrier spreads over the cell if its mean weight on the outer half of the atoms is over 60% of that on all. A charge that is only such a carrier isn't counted, and a method that doesn't hold a charge has no value for its levels. A defect that is positive at mid-gap acts as a donor, and one that is negative as an acceptor, while a neutral one may still be a deep trap. There two charges are given where a level lies within 0.1 eV, and a neutral defect's spread carrier counts as given up. The screening length is 2π times the in-plane polarisability. One-electron levels are Kohn–Sham eigenvalues above that method's valence band, aligned by the far atoms with no charge correction. They're among the ten bands on either side of the last filled one, less those that spread over the cell. Without spin or spin–orbit coupling each holds two electrons. HSE06's solid reservoirs have r²SCAN+rVV10's cells, which are scaled to its own minimum unless they hold layers, chains or molecules. In a limit that is rich in one of the host's elements, the monolayer sets the other's, and no further compound is considered. A method in which the monolayer is unstable against its elements has no such limits. Heights count from the bent sheet, and nearest atoms are in Å from the defect's middle, with z along the normal. Moments are Hirshfeld's. A small v is a vacancy.", "notes": ["At the charge +2, r²SCAN+rVV10 didn't hold a further hole at the defect.", "At the charge +1, HSE06 didn't hold a further hole at the defect.", "At the charge -2, r²SCAN+rVV10 didn't hold a further electron at the defect."], "host_values": {"lattice_constants_Å": {"HSE06": [3.096], "r²SCAN+rVV10": [3.107], "rev-vdW-DF2": [3.11]}, "bonds_in_HSE06_Å": {"W–S": [2.39]}, "band_gap_eV": {"HSE06": 2.55, "screened hybrid": 3.12, "r²SCAN+rVV10": 2.11, "rev-vdW-DF2": 1.87, "r²SCAN+rVV10 with spin–orbit coupling": 1.76}, "valence_band_from_the_vacuum_eV": {"HSE06": -6.03, "screened hybrid": -6.36, "r²SCAN+rVV10": -5.87, "rev-vdW-DF2": -5.84, "r²SCAN+rVV10 with spin–orbit coupling": -5.65}, "static_screening_length_in_r²SCAN+rVV10_Å": 36.9, "formation_energy_eV_per_formula_unit": {"HSE06": -2.7, "r²SCAN+rVV10": -2.5, "rev-vdW-DF2": -2.45}}, "formation_energy_when_neutral_eV": {"caution": "Some of these results are doubtful; see the notes after them.", "from black P and α-S": {"HSE06": 2.28, "r²SCAN+rVV10": 2.21, "rev-vdW-DF2": 2.06}, "on the two limits": "They are lower bounds, since a guest's own compounds with the host's elements may form first, which can raise them by several eV.", "W-rich, with P from black P": {"HSE06": 0.93, "r²SCAN+rVV10": 0.96, "rev-vdW-DF2": 0.84}, "S-rich, with P from black P": {"HSE06": 2.28, "r²SCAN+rVV10": 2.21, "rev-vdW-DF2": 2.06}, "notes_on_the_results": {"caution": ["The defect overlaps its images, so this value depends on the cell's size. In r²SCAN+rVV10 it moves by +0.14 eV from Γ to the zone's boundary. In r²SCAN+rVV10 and rev-vdW-DF2 a carrier spreads over the cell, unlike in HSE06."]}}, "charge_with_the_Fermi_level_at_mid_gap": {"HSE06": "-1", "screened hybrid": "-1", "r²SCAN+rVV10": "-1", "rev-vdW-DF2": "-1"}, "charges_stable_within_the_gap": {"HSE06": [0, -1], "screened hybrid": [0, -1]}, "charge_transition_levels": [{"transition": "(0/-1)", "caution": "Some of these results are doubtful; see the notes after them.", "from_the_vacuum_eV": {"HSE06": -5.43, "screened hybrid": -5.43, "r²SCAN+rVV10": -5.35, "rev-vdW-DF2": -5.34, "r²SCAN+rVV10 with spin–orbit coupling": -5.18}, "above_the_valence_band_eV": {"HSE06": 0.6, "screened hybrid": 0.93, "r²SCAN+rVV10": 0.52, "rev-vdW-DF2": 0.5, "r²SCAN+rVV10 with spin–orbit coupling": 0.47}, "below_the_conduction_band_eV": {"HSE06": 1.95, "screened hybrid": 2.19, "r²SCAN+rVV10": 1.59, "rev-vdW-DF2": 1.37, "r²SCAN+rVV10 with spin–orbit coupling": 1.29}, "notes_on_the_results": {"caution": ["The defect overlaps its images, so this value depends on the cell's size. In r²SCAN+rVV10 it moves by -0.14 eV from Γ to the zone's boundary. In r²SCAN+rVV10, rev-vdW-DF2 and r²SCAN+rVV10 with spin–orbit coupling a carrier spreads over the cell, unlike in HSE06."]}}], "agreement_of_the_methods": "HSE06, r²SCAN+rVV10 and rev-vdW-DF2 agree on the sign of the formation energy from the elements, and span 0.22 eV, or 10% of the largest. HSE06, screened hybrid, r²SCAN+rVV10 and rev-vdW-DF2 agree on its charge at mid-gap. From the vacuum, the 4 functionals' (0/-1) levels span 0.09 eV, or 4% of HSE06's gap.", "states": [{"charge": 0, "method": "HSE06", "net_spin_μB": 1, "structure": "One P lies 0.09 Å outwards from a site of S, with 3 W at 2.42 and 2.45 (×2) Å.", "largest_moments_μB": ["W 0.11", "W 0.10", "P 0.07", "W 0.06", "W 0.05"], "Bader_charges_e": ["P -0.49"], "one_electron_levels_in_the_gap_eV": {"HSE06": ["0.35: down, empty, 63% on W, 30% on S, 8% on P"], "r²SCAN+rVV10 with spin–orbit coupling": []}, "nearest_atoms": ["P 0.00 0.00 1.65", "W 1.53 0.88 -0.01", "W -0.03 -1.78 -0.03", "W -1.56 0.86 -0.03", "S -1.55 2.65 1.56", "S 1.52 -2.67 1.56", "S 1.54 2.67 1.57", "S 3.08 0.00 1.57", "S -1.56 -2.68 1.57", "S -3.10 -0.01 1.57", "S 0.00 0.00 -1.61"]}, {"charge": -1, "method": "HSE06", "net_spin_μB": 0, "structure": "One P lies 0.07 Å outwards from a site of S, with 3 W at 2.43 Å.", "Bader_charges_e": ["P -0.54"], "one_electron_levels_in_the_gap_eV": {"HSE06": [], "r²SCAN+rVV10 with spin–orbit coupling": []}, "charge_correction_eV": 0.83, "nearest_atoms": ["P 0.00 0.00 1.64", "W 0.00 -1.78 -0.02", "W -1.54 0.89 -0.02", "W 1.54 0.89 -0.02", "S -1.54 2.67 1.57", "S 1.54 -2.67 1.57", "S 3.08 0.00 1.57", "S 1.54 2.67 1.57", "S -3.08 0.00 1.57", "S -1.54 -2.67 1.57", "S 0.00 0.00 -1.60"]}], "run_times": ["r²SCAN+rVV10 single point in our DFT code (48 atoms): 15 s on 4 vCPUs (AMD EPYC).", "r²SCAN+rVV10 rough relaxations of the search, up to eight in turn, in our DFT code, 13 runs (48 atoms): 20 to 921 s each on 4 vCPUs (AMD EPYC 9755).", "relaxations with a learned potential, and not DFT (48 atoms): 2 s on one shared H100.", "relaxations with the learned potential PET-MAD, and not DFT (48 atoms): 83 s on 16 vCPUs (AMD EPYC).", "r²SCAN+rVV10 single point in our DFT code, 4 runs (108 atoms): 39 to 101 s each on 16 vCPUs (AMD EPYC 9755, Intel Xeon, Intel Xeon 6975P-C).", "r²SCAN+rVV10 relaxation in our DFT code, 8 runs (108 atoms): 45 to 190 s each on 16 vCPUs (AMD EPYC 9755, Intel Xeon 6975P-C).", "HSE06 single point in our DFT code (108 atoms): 9 s on one H200.", "HSE06 relaxation in our DFT code, 3 runs (108 atoms): 12 to 17 s each on one H100.", "HSE06 search for a lower electronic state in our DFT code, 2 runs (108 atoms): 33 to 36 s each on one H100.", "r²SCAN+rVV10 search for a lower electronic state in our DFT code, 2 runs (108 atoms): 228 to 239 s each on 16 vCPUs (AMD EPYC 9755, Intel Xeon 6975P-C).", "screened hybrid single point in our DFT code (108 atoms): 482 s on 16 vCPUs (AMD EPYC).", "screened hybrid single point with a search for a lower electronic state in our DFT code, 2 runs (108 atoms): 30 to 79 s each on one H100.", "rev-vdW-DF2 single point in our DFT code (108 atoms): 51 s on 16 vCPUs (AMD EPYC 9755).", "rev-vdW-DF2 relaxation with a search for a lower electronic state in our DFT code, 2 runs (108 atoms): 81 to 205 s each on 16 vCPUs (AMD EPYC 9755).", "r²SCAN+rVV10 spin–orbit single point in our DFT code (108 atoms): 10 s on one H100.", "r²SCAN+rVV10 spin–orbit single point with a search for a lower electronic state in our DFT code, 2 runs (108 atoms): 15 to 27 s each on one H100."]}